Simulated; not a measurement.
{"formula": "C10H8Br2N2Pd", "space_group": "C2/c", "property": "Bader charges", "method": {"name": "r²SCAN+rVV10, with Bader's analysis of the density", "program": "our DFT code", "known_error": "In our tests on over 100 crystals, our DFT code's and VASP's mean charges of an element differed by 0.01 e in the median, and by about 0.3 e at most, in perchlorates, where our DFT code's match a calculation with all the electrons."}, "notes": ["Sites are numbered by element in the order of the structure's list, and are given only where an element's atoms differ by 0.05 e or more.", "A Bader charge is not an oxidation state: in a salt it's usually smaller, and in an alloy it also counts how the atoms share the space.", "Our own script averages the atoms' charges, and gives any maximum of the density on a bond between two like atoms of a non-metal or metalloid to those atoms.", "The remaining notes are on the crystal's structure and ground state.", "In a crystal of molecules, the gap in r²SCAN+rVV10 was typically 35 to 45% narrower than by G₀W₀ in our tests."], "structure": {"cell": {"a": 16.785, "b": 9.354, "c": 7.197, "beta": 110.89}, "sites": [["N", "8f", 0.0776, 0.0346, 0.3841], ["H", "8f", 0.0566, 0.3245, 0.8665], ["H", "8f", 0.1817, 0.151, 0.5544], ["H", "8f", 0.2001, 0.3065, 0.1214], ["H", "8f", 0.2321, 0.4359, 0.7881], ["Pd", "4e", 0, 0.2013, 0.25], ["C", "8f", 0.0425, 0.0962, 0.8258], ["C", "8f", 0.0857, 0.2206, 0.9101], ["C", "8f", 0.1568, 0.0437, 0.5182], ["C", "8f", 0.1668, 0.2102, 0.0526], ["C", "8f", 0.2037, 0.0765, 0.1048], ["Br", "8f", 0.0998, 0.3859, 0.4288]], "relaxed_in": "r²SCAN+rVV10", "starting_structure": "a measured one from the Crystallography Open Database"}, "values": {"mean_charges_e": {"N": -1.26, "H": 0.11, "Pd": 0.65, "C": 0.19, "Br": -0.48}, "charges_of_unlike_sites_e": {"C1": 0.49, "C2": 0.0, "C3": 0.5, "C4": -0.01, "C5": -0.02}, "mean_basin_volumes_Å3": {"N": 11.5, "H": 6.0, "Pd": 18.2, "C": 10.0, "Br": 37.4}}, "ground_state": {"method": "r²SCAN+rVV10", "program": "our DFT code", "energy_above_hull_meV_per_atom": 240, "magnetic_order": "none"}, "run_times": {"this_property": ["Our DFT code, r²SCAN+rVV10 single point with Bader charges (46 atoms, 80 k-points): 24 s on 16 vCPUs (AMD EPYC)."]}}